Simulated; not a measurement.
{"material": "amorphous Si₁₄Sb₇Te₇₉", "family": "chalcogenide glasses", "design": {"Ge": 0, "As": 0, "Sb": 7, "Si": 14, "Ga": 0, "chalcogens": {"Te": 100}}, "nominal_atomic_percent": {"Si": 14, "Sb": 7, "Te": 79.0}, "method": "One small cell of this glass, which a learned potential quenched from the melt. r²SCAN-D3 in the DFT code relaxed the atoms without spin, in a cell whose volume the potential had set, and HSE06 was run on the result. A gap lies between a cell's highest filled and lowest empty levels at Γ. The gap without tail states leaves about four orbitals per hundred atoms out of each band. The formation energy is from the elements' crystals, with no correction. The quench is many orders of magnitude faster than any real melt's, and the glass has no hydrogen or pores, so a deposited film may be denser or lighter. This composition may crystallise or unmix when it is really melted. In tests r²SCAN-D3 lowered the potential's resting cells by 20 to 75 meV/atom, so the potential's structures are approximate. No glass with Sb and without Ge was compared with measurements. In such selenides this potential has given Sb four Se at 2.72 Å, where measured Ge–Ga–Sb–Se glasses have three at 2.58 Å, so this network may be its artefact.", "check_against_measurements": "None of these values has been checked against measurements.", "atoms_in_the_cell": {"Sb": 6, "Si": 11, "Te": 64}, "shows_crystalline_order": false, "formation_energy_ev_per_atom": 0.046, "r2scan_gap_ev": 0.618, "r2scan_gap_without_tail_states_ev": 1.031, "hse06_gap_ev": 0.893, "hse06_gap_without_tail_states_ev": 1.363, "relaxation": {"converged": true, "steps": 28, "energy_change_ev": -4.6, "largest_force_left_ev_per_angstrom": 0.047}, "structure_from_the_learned_potential": {"cubic_cell_side_angstrom": 14.298, "positions_angstrom": {"Sb": [[12.794, 4.693, 10.951], [4.889, 5.585, 1.992], [0.885, 9.71, 8.376], [11.949, 14.159, 11.962], [2.076, 2.537, 2.293], [10.091, 10.939, 9.83]], "Si": [[6.477, 0.652, 2.12], [7.088, 6.167, 13.672], [8.981, 8.264, 6.911], [5.879, 14.23, 8.296], [0.881, 8.187, 5.125], [8.891, 13.817, 13.783], [13.626, 2.635, 13.849], [13.874, 10.647, 2.455], [9.721, 4.504, 6.191], [8.501, 1.035, 5.403], [2.601, 0.1, 6.765]], "Te": [[3.365, 12.512, 5.284], [2.087, 13.428, 2.866], [9.582, 4.604, 8.684], [0.18, 7.211, 9.645], [8.345, 0.401, 7.873], [0.167, 2.898, 9.572], [5.012, 8.532, 1.693], [6.946, 10.962, 9.993], [0.644, 1.464, 5.907], [11.985, 8.532, 12.48], [5.035, 4.735, 13.371], [1.932, 5.38, 1.82], [6.141, 8.492, 13.301], [6.08, 8.396, 4.504], [4.603, 6.019, 4.905], [13.075, 11.319, 10.429], [7.241, 11.938, 14.104], [11.865, 3.245, 5.758], [13.095, 5.653, 7.162], [2.302, 3.75, 5.629], [6.586, 4.552, 8.979], [2.666, 3.54, 10.613], [13.316, 9.507, 6.162], [7.732, 3.409, 5.048], [10.779, 11.898, 6.972], [6.851, 8.19, 10.317], [10.509, 8.254, 8.91], [0.209, 4.932, 13.198], [2.785, 8.297, 6.742], [11.618, 9.519, 2.683], [6.787, 2.675, 11.019], [13.568, 13.221, 8.397], [9.723, 10.103, 12.661], [5.021, 13.258, 0.93], [8.909, 5.586, 12.053], [5.237, 0.369, 10.725], [11.33, 2.617, 12.734], [7.879, 5.765, 1.699], [3.773, 5.399, 8.97], [8.16, 1.7, 0.545], [0.684, 0.627, 13.066], [3.354, 9.656, 10.488], [8.741, 10.512, 5.74], [6.556, 7.748, 7.439], [7.386, 13.531, 4.022], [5.08, 2.488, 3.115], [9.844, 6.763, 5.06], [11.232, 13.238, 0.235], [14.177, 11.161, 14.285], [10.911, 0.777, 4.71], [2.99, 1.953, 13.931], [1.633, 9.229, 2.967], [9.152, 13.99, 11.248], [4.555, 1.681, 7.002], [2.593, 10.552, 0.023], [1.968, 13.616, 9.101], [13.804, 12.847, 3.698], [1.682, 7.905, 11.921], [13.405, 2.462, 2.022], [3.157, 11.997, 11.989], [10.831, 6.541, 14.064], [0.209, 5.728, 4.679], [12.61, 7.048, 2.101], [5.267, 11.843, 7.712]]}}, "structure_relaxed_by_dft": {"cubic_cell_side_angstrom": 14.298, "positions_angstrom": {"Sb": [[12.722, 5.401, 11.008], [4.752, 5.135, 2.12], [0.601, 9.855, 8.473], [12.134, 0.235, 11.791], [1.515, 2.48, 2.717], [10.263, 11.116, 9.557]], "Si": [[6.556, 0.773, 1.89], [6.955, 6.18, 13.824], [9.155, 8.278, 6.98], [6.072, 13.957, 8.069], [0.709, 8.136, 5.155], [9.183, 14.055, 13.682], [13.647, 3.189, 13.722], [13.773, 10.505, 2.403], [9.557, 4.248, 6.413], [8.401, 0.996, 5.276], [2.568, 14.249, 6.866]], "Te": [[2.982, 12.18, 5.442], [1.946, 13.214, 3.074], [9.586, 4.159, 8.914], [0.448, 7.076, 9.516], [8.536, 0.12, 7.637], [14.082, 3.424, 9.389], [5.132, 8.418, 1.929], [6.851, 10.924, 10.039], [0.582, 1.276, 6.207], [11.923, 8.622, 12.625], [4.848, 4.941, 13.391], [1.881, 5.274, 2.054], [6.501, 8.68, 13.833], [7.411, 7.714, 3.443], [4.632, 6.066, 4.962], [12.99, 11.694, 10.471], [7.732, 12.086, 0.027], [11.696, 2.974, 5.834], [12.926, 6.059, 7.226], [2.805, 4.381, 6.191], [6.623, 4.326, 9.164], [2.389, 3.257, 10.355], [12.8, 8.846, 6.369], [7.506, 3.376, 5.233], [11.435, 11.697, 6.435], [6.568, 8.129, 10.04], [10.531, 8.27, 9.066], [0.152, 5.537, 13.214], [2.558, 8.504, 6.779], [11.676, 9.09, 2.721], [5.94, 2.652, 11.227], [13.502, 13.656, 8.239], [9.745, 10.303, 12.299], [5.307, 13.441, 0.436], [8.834, 5.745, 12.235], [5.724, 14.093, 10.563], [11.392, 3.009, 12.649], [7.937, 5.442, 1.833], [3.576, 5.213, 8.757], [8.368, 1.901, 0.554], [0.826, 1.339, 12.748], [3.082, 9.895, 10.165], [8.984, 10.504, 5.825], [6.728, 7.61, 7.364], [7.198, 13.608, 3.863], [4.874, 2.304, 2.982], [9.943, 6.538, 5.275], [11.565, 13.58, 0.106], [14.254, 11.28, 0.039], [10.637, 1.02, 4.186], [2.865, 1.662, 0.367], [1.485, 9.069, 2.958], [9.343, 0.04, 11.167], [4.649, 1.373, 6.925], [2.634, 10.42, 0.007], [1.857, 13.484, 9.178], [13.645, 12.591, 3.865], [2.275, 7.795, 11.711], [13.145, 2.766, 1.851], [3.275, 11.942, 12.226], [10.42, 6.947, 14.218], [0.101, 5.651, 4.705], [12.595, 6.507, 2.409], [5.445, 11.539, 7.579]]}}, "run_times": ["a learned potential's quench at 0.5 K/ps in LAMMPS, 4 melts to a run, 4 runs (400 atoms): 3,689 to 4,272 s each on 4 vCPUs (Intel Xeon).", "a learned potential's quench of 6 small cells in LAMMPS (80 atoms): 192 s on 4 vCPUs (AMD EPYC).", "r²SCAN-D3 relaxation, 6 runs (79 to 81 atoms): 160 to 524 s each on 16 vCPUs (AMD EPYC).", "r²SCAN-D3 single point, 6 runs (79 to 81 atoms): 9 to 28 s each on 16 vCPUs (AMD EPYC, Intel Xeon).", "HSE06 single point, 6 runs (79 to 81 atoms): 25 to 77 s each on 16 vCPUs (AMD EPYC)."]}